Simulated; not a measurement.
{"formula": "SrZrO3", "space_group": "P4/mbm", "property": "core-level shift in X-ray photoemission", "of": {"line": "Sr 3d", "reference": "strontium, in space group 225"}, "method": {"name": "r²SCAN without spin–orbit coupling, with a core electron taken out of one atom in a supercell of 40 atoms, and the valence electrons relaxed (ΔSCF). Our own script subtracts the reference crystal's result", "program": "VASP 6.6.1, with our DFT code and pydefect 0.10.1 for a charged supercell's images", "known_error": "In our tests on 16 lines of oxides with a gap, 11 shifts were 0.4 to 1.5 eV above the measured ones, by 1.1 on average, and the others, which were Ti's and those of the narrow-gap Bi₂O₂Se, were up to 0.8 below them."}, "notes": ["The hole leaves the supercell charged. The screening part includes a correction of +0.59 eV for its periodic images, with the electrons' permittivity of 4.2 to 4.3 that our DFT code gives in r²SCAN.", "Counted from the valence band's top, as the known error's measurements of such crystals are too, a shift tells as much of that top as of the atom's charge. Counted from the Fermi level, as most spectra are, the line would lie higher by up to that top's real distance from the conduction band. The top is r²SCAN's, whose error differs between kinds of state, so a small shift between two crystals with unlike tops may be the functional's.", "A positive shift is a higher binding energy than the reference's. The initial-state part is from the level's depth in the ground state, and the screening part is positive where the hole is screened less well than in the reference. Satellites, vibrations and surfaces are left out.", "The level's depth is from the crystal's own cell, and the screening part from two runs of the supercell with the same settings, with the hole and without. There the hole's atom is a species of its own, and the others may have softer PAW files.", "The reference was calculated at its measured structure.", "The remaining notes are on the crystal's structure and ground state.", "The gap in r²SCAN is typically 20 to 30% too narrow, by our tests."], "structure": {"cell": {"a": 5.775, "c": 4.185}, "sites": [["Sr", "2c", 0, 0.5, 0.5], ["Zr", "2a", 0, 0, 0], ["O", "2b", 0, 0, 0.5], ["O", "4g", 0.1941, 0.6941, 0]], "relaxed_in": "r²SCAN", "starting_structure": "a calculated one from the Open Quantum Materials Database"}, "values": {"binding_energy_from_the_valence_band_top_eV": 131.67, "binding_energy_shift_eV": -2.53, "initial_state_part_eV": -4.21, "screening_part_eV": 1.68, "counted_from": "the valence band's top", "reference_counted_from": "the Fermi level"}, "ground_state": {"method": "r²SCAN", "program": "our DFT code", "energy_above_hull_meV_per_atom": 17, "magnetic_order": "none"}, "notes_on_the_results": {"notes": ["The remaining notes are on the crystal's structure and ground state.", "The crystal's relaxation began in space group Pmc2_1 with 10 atoms in the primitive cell, and ended within 0.03 Å of the higher symmetry of space group P4/mbm.", "The crystal lies 17 meV per atom above another structure of this formula, a measured one (COD 1528398) in space group Pnma."]}, "run_times": {"this_property": ["Our DFT code, r²SCAN DFPT permittivity and Born charges with their ground state (10 atoms, 72 k-points, further k-points of its own for the field's response): 21 s on 16 vCPUs (Intel Xeon).", "pydefect, image-charge correction: 1 s on 4 vCPUs (Intel Xeon).", "Its runs, timed or not, include those on its reference."]}}